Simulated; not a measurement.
{"formula": "RbSr2Ta3O10", "space_group": "P4/mmm", "property": "refractive index and optical absorption", "method": {"name": "r²SCAN by independent particles, moved to HSE06's gap, without excitons, local fields, phonons or spin–orbit coupling", "program": "dft", "known_error": "In our tests on 54 crystals with direct gaps over 1.2 eV, it missed the refractive index measured below the gap by 3% on average, while Abbe numbers were about a quarter too high, and absorption near the edge was often only half the measured."}, "notes": ["The onsets share the error of HSE06's gap. In our tests on 25 oxides of early transition metals to which it gave 2 to 4 eV, HSE06 missed the measured gap, mostly an edge of absorption, by 0.4 eV on average, and was usually too wide.", "The remaining notes are on the crystal's structure and ground state.", "The gap in r²SCAN is typically 20 to 30% too narrow, by our tests."], "caution": "Some of these results are doubtful; see the notes after them.", "structure": {"cell": {"a": 3.925, "c": 15.313}, "sites": [["Rb", "1a", 0, 0, 0], ["Sr", "2g", 0, 0, 0.3539], ["Ta", "1d", 0.5, 0.5, 0.5], ["Ta", "2h", 0.5, 0.5, 0.2145], ["O", "2e", 0, 0.5, 0.5], ["O", "2h", 0.5, 0.5, 0.0989], ["O", "2h", 0.5, 0.5, 0.3722], ["O", "4i", 0, 0.5, 0.2415]], "relaxed_in": "r²SCAN", "starting_structure": "a calculated one, made by putting other elements into a structure from the Materials Project or the Crystallography Open Database and relaxing it with the learned potential PET-OMat"}, "values": {"refractive_index_at_long_wavelengths": 1.94, "electronic_permittivity": 3.76, "refractive_index_at_589_nm": 1.98, "refractive_index_at_589_nm_by_polarisation": {"across c": 1.96, "along c": 2.01}, "birefringence_at_long_wavelengths": 0.054, "birefringence_at_589_nm": 0.053, "abbe_number": 35, "onset_of_direct_absorption_at_1_per_μm_eV": 4.79, "onset_above_band_gap_eV": 1.25, "onset_of_direct_absorption_at_10_per_μm_eV": 5.66, "direct_absorption_at_589_nm_per_μm": 0, "efficiency_of_an_ideal_solar_cell_0.5_μm_thick_by_direct_absorption_percent": 0.0}, "ground_state": {"method": "r²SCAN", "program": "dft", "energy_above_hull_meV_per_atom": 7, "magnetic_order": "none"}, "notes_on_the_results": {"notes": ["Every transition is moved up by 1.00 eV, which makes the least direct gap 3.92 eV, as in HSE06. The band gap in HSE06 is 3.54 eV, and without phonons nothing is absorbed between the two.", "The transition across r²SCAN's least direct gap, at Γ, is forbidden or nearly so: its Kane energy 2|p|²/m is under 0.01 eV. The first transition at that point whose mean Kane energy is 1 eV or more lies 0.86 eV higher.", "Direct absorption that is under 1 per μm, but can still matter in a thick piece, begins at the least direct gap of 3.92 eV.", "Some polarisation reaches 1 per μm at 4.77 eV, and at 5.78 eV all of them do, a spread of 1.01 eV. By axis, it is first reached at 4.77 eV across c and 5.78 eV along c.", "Up to 11 eV, the mean ε₂, smoothed by 0.1 eV, has peaks of 5.6 at 7.6 eV and 4.6 at 10.0 eV.", "Spin–orbit coupling, which is left out, narrows the least direct gap by 0.08 eV, and may move the onsets by as much."]}, "run_times": {"this_property": ["HSE06 single point with band energies (16 atoms, 36 k-points, bands at 4 k-points): 20 s on 16 vCPUs (AMD EPYC).", "r²SCAN single point with independent-particle optics (16 atoms, 72 k-points, 36-point k-mesh for the optics, 139 bands, k·p interpolation between the k-points): 49 s on 4 vCPUs (AMD EPYC).", "r²SCAN single point with independent-particle optics (16 atoms, 72 k-points, 1 k-point for the optics, 51 empty bands): 26 s on 4 vCPUs (Intel Xeon).", "Together these used 10 vCPU-minutes."]}}